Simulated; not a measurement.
{"formula": "Sr3MnSnO7", "space_group": "I4mm", "property": "refractive index and optical absorption", "method": {"name": "r²SCAN+U by independent particles, moved to HSE06's gap, without excitons, local fields, phonons or spin–orbit coupling", "program": "dft", "known_error": "We have no test on magnets, and in our tests on 54 other crystals with direct gaps over 1.2 eV, it missed the refractive index measured below the gap by 3% on average."}, "notes": ["The onsets share the error of HSE06's gap. In our tests on 44 magnetic insulators of 3d metals, HSE06 missed the measured gap, mostly an edge of absorption, by 0.7 eV on average, and was usually too wide.", "The remaining notes are on the crystal's structure and ground state.", "In our tests on oxides, the gap in r²SCAN with a U missed measured ones by 0.5 eV on average, and was about as often too wide as too narrow.", "r²SCAN+U can choose the wrong magnetic order, or give one to a crystal that really has none."], "caution": "Some of these results are doubtful; see the notes after them.", "structure": {"cell": {"a": 3.942, "c": 20.384}, "sites": [["Sr", "2a", 0, 0, 0], ["Sr", "2a", 0, 0, 0.1751], ["Sr", "2a", 0, 0, 0.3698], ["Mn", "2a", 0, 0, 0.5825], ["Sn", "2a", 0, 0, 0.7781], ["O", "2a", 0, 0, 0.4907], ["O", "2a", 0, 0, 0.6758], ["O", "2a", 0, 0, 0.8802], ["O", "4b", 0, 0.5, 0.0842], ["O", "4b", 0, 0.5, 0.277]], "relaxed_in": "r²SCAN+U (U = 1.7 eV on Mn)", "starting_structure": "a calculated one, made by putting other elements into a structure from the Materials Project or the Crystallography Open Database and relaxing it with the learned potential PET-OMat"}, "values": {"refractive_index_at_long_wavelengths": 2.14, "electronic_permittivity": 4.59, "refractive_index_at_589_nm": 2.44, "refractive_index_at_589_nm_by_polarisation": {"across c": 2.56, "along c": 2.18}, "birefringence_at_long_wavelengths": 0.079, "birefringence_at_589_nm": 0.377, "abbe_number": null, "onset_of_direct_absorption_at_1_per_μm_eV": 2.15, "onset_above_band_gap_eV": 0.35, "onset_of_direct_absorption_at_10_per_μm_eV": 2.8, "direct_absorption_at_589_nm_per_μm": 0.054, "efficiency_of_an_ideal_solar_cell_0.5_μm_thick_by_direct_absorption_percent": 16.1}, "ground_state": {"method": "r²SCAN+U", "program": "dft", "energy_above_hull_meV_per_atom": 47, "magnetic_order": "antiferromagnetic"}, "notes_on_the_results": {"notes": ["Every transition is moved up by 1.08 eV, which makes the least direct gap 1.80 eV, as in HSE06. That is also its band gap.", "The transition across r²SCAN+U's least direct gap is forbidden or nearly so: its Kane energy 2|p|²/m is under 0.01 eV. The first transition at that point whose mean Kane energy is 1 eV or more lies 2.01 eV higher.", "Direct absorption that is under 1 per μm, but can still matter in a thick piece, begins at the least direct gap of 1.80 eV.", "Some polarisation reaches 1 per μm at 2.15 eV, and at 2.65 eV all of them do, a spread of 0.50 eV. By axis, it is first reached at 2.15 eV across c and 2.65 eV along c.", "Up to 9 eV, the mean ε₂, smoothed, has peaks of 2.9 at 3.1 eV, 1.7 at 4.0 eV and 3.9 at 5.4 eV.", "Light of 589 nm lies above the direct gap, so the index there is the real part of a complex one, which we haven't tested and which can change fast with the wavelength. The mean index rises by 0.0576 from 656 to 486 nm, for an Abbe number of 25.1, which doesn't count, since the crystal absorbs at or near those wavelengths.", "Sunlight (AM1.5G) offers 19.6 mA/cm² above the band gap of 1.80 eV, of which a film 500 nm thick on a mirror, with no reflection at its front, absorbs 11.7. With only the radiative loss of a perfect absorber with that gap, a film's efficiency would be 16.1%. That is as uncertain as the absorption near the edge.", "The shift exceeds the gap that it corrects, so the strength of the absorption near the edge is uncertain. Where that absorption is strong, the index is uncertain too, even at long wavelengths. In a magnet one shift for all transitions is crude, and those within an ion's own shell, which colour many such crystals, are missing."]}, "run_times": {"this_property": ["HSE06 single point with band energies (24 atoms, 20 k-points, bands at 6 k-points, spin-polarised): 77 s on 16 vCPUs (AMD EPYC).", "r²SCAN+U single point with independent-particle optics, 2 runs (24 atoms, 400 k-points, spin-polarised): 4.9 min (1 k-point for the optics, 71 empty bands) and 96 min (110 empty bands) on 16 vCPUs (AMD EPYC).", "Together these used 27 vCPU-hours."]}}